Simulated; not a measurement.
{"formula": "LaFe3Si2", "space_group": "P6_3/mmc", "property": "Bader charges", "method": {"name": "r²SCAN, with Bader's analysis of the density", "program": "our DFT code", "known_error": "In our tests on over 100 crystals, our DFT code's and VASP's mean charges of an element differed by 0.01 e in the median, and by about 0.3 e at most, in perchlorates, where our DFT code's match a calculation with all the electrons."}, "notes": ["Sites are numbered by element in the order of the structure's list, and are given only where an element's atoms differ by 0.05 e or more.", "A Bader charge is not an oxidation state: in a salt it's usually smaller, and in an alloy it also counts how the atoms share the space.", "Our own script averages the atoms' charges, and gives any maximum of the density on a bond between two like atoms of a non-metal or metalloid to those atoms.", "Electrons between the atoms, as in an electride, count as an atom's unless the density has a maximum there.", "The remaining notes are on the crystal's structure and ground state.", "r²SCAN can give a metal moments that are too large, or that the real one lacks, and can choose the wrong order."], "structure": {"cell": {"a": 3.994, "c": 14.191}, "sites": [["La", "2b", 0, 0, 0.25], ["Fe", "2a", 0, 0, 0], ["Fe", "4f", "1/3", "2/3", 0.0659], ["Si", "4f", "1/3", "2/3", 0.5998]], "relaxed_in": "r²SCAN", "starting_structure": "a calculated one from the Alexandria database"}, "values": {"mean_charges_e": {"La": 1.45, "Fe": -0.1, "Si": -0.58}, "charges_of_unlike_sites_e": {"Fe1": 0.32, "Fe2": -0.3}, "mean_basin_volumes_Å3": {"La": 22.8, "Fe": 13.1, "Si": 18.0}}, "ground_state": {"method": "r²SCAN", "program": "our DFT code", "energy_above_hull_meV_per_atom": 0, "magnetic_order": "ferromagnetic"}, "run_times": {"this_property": ["Our DFT code, r²SCAN single point with Bader charges (12 atoms, 588 k-points, spin-polarised): 31 s on 16 vCPUs (AMD EPYC)."]}}